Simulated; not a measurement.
{"formula": "Ca8SbAs5", "space_group": "I-4", "property": "Bader charges", "method": {"name": "r²SCAN+rVV10, with Bader's analysis of the density", "program": "our DFT code", "known_error": "In our tests on over 100 crystals, our DFT code's and VASP's mean charges of an element differed by 0.01 e in the median, and by about 0.3 e at most, in perchlorates, where our DFT code's match a calculation with all the electrons."}, "notes": ["A Bader charge is not an oxidation state: in a salt it's usually smaller, and in an alloy it also counts how the atoms share the space.", "Our own script averages the atoms' charges, and gives any maximum of the density on a bond between two like atoms of a non-metal or metalloid to those atoms.", "Electrons between the atoms, as in an electride, count as an atom's unless the density has a maximum there.", "The values leave out spin–orbit coupling."], "structure": {"cell": {"a": 9.012, "c": 8.908}, "sites": [["Ca", "8g", 0.0696, 0.1851, 0.3104], ["Ca", "8g", 0.0748, 0.332, 0.9446], ["Sb", "2a", 0, 0, 0], ["As", "2c", 0, 0.5, 0.25], ["As", "8g", 0.129, 0.2516, 0.628]], "relaxed_in": "r²SCAN+rVV10", "starting_structure": "a calculated one from the Alexandria database"}, "values": {"mean_charges_e": {"Ca": 1.39, "Sb": -1.68, "As": -1.89}, "mean_basin_volumes_Å3": {"Ca": 14.6, "Sb": 45.5, "As": 39.9}}, "ground_state": {"method": "r²SCAN+rVV10", "program": "our DFT code", "energy_above_hull_meV_per_atom": 50, "magnetic_order": "none"}, "notes_on_the_results": {"notes": ["The remaining notes are on the crystal's structure and ground state.", "The ground state's Fermi level lies about 0.7 eV below a gap of about 1.7 eV, with 2 holes between them for every 14 atoms."]}, "run_times": {"this_property": ["Our DFT code, r²SCAN+rVV10 single point with Bader charges (14 atoms, 256 k-points): 17 s on 16 vCPUs (AMD EPYC)."]}}